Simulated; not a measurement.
{"formula": "SnSe", "space_group": "I4/m", "property": "phonon spectrum", "method": {"name": "harmonic phonons by finite displacements in r²SCAN+rVV10", "program": "Our DFT code for the forces and phonopy 4.13 for the interpolation, with our own scripts for the force constants and sums", "known_error": "In our tests of r²SCAN, 11 of 136 crystals with a measured structure had an imaginary mode, and in 7 crystals whose lowest mode was at 20i to 73i cm⁻¹, VASP's lay within 9 cm⁻¹ of it."}, "notes": ["The force constants are from frozen waves at 4 distinct wavevectors, on a superlattice that is at least 7 Å across. One further wave was calculated apart, and the interpolation doesn't use it.", "The LO–TO splitting is from Born charges and ε∞ found by perturbation theory in our DFT code with r²SCAN.", "The optical frequencies at Γ are without the shift of the longitudinal modes.", "The dispersion's lines are in the reciprocal axes of the conventional cell, and run from Γ up to the wave that doubles the primitive cell. A point with * is interpolated, which is least sure for the lowest branches, and can make a real mode imaginary. At ζ = 0 the longitudinal modes have their shift for that direction. On a superlattice under 10 Å across, a low mode with * can be off by half or more, as one was in our test of HfVGe. Here the interpolation may well make the lowest modes too soft.", "A negative frequency is an imaginary one.", "Wavevectors q are in the reciprocal axes of the conventional cell. After ≡ comes the shortest equivalent one.", "The values leave out spin–orbit coupling."], "caution": "Some of these results are doubtful; see the notes after them.", "values": {"has_imaginary_modes": null, "highest_frequency_cm-1": 216, "optical_frequencies_at_gamma_cm-1": [17, 36, 45, 45, 56, 58, 58, 95, 98, 126, 128, 137, 137, 155, 157, 159, 159, 196, 203, 205, 205], "highest_longitudinal_frequency_at_gamma_cm-1": 210, "frequencies_at_zone_boundary_cm-1": {"q = (0, 0, 1) ≡ (1, 0, 0)": [13, 13, 22, 26, 44, 45, 46, 55, 57, 57, 98, 98, 120, 129, 129, 154, 156, 156, 159, 160, 198, 200, 200, 216], "q = (1/2, 1/2, 0)": [13, 14, 29, 35, 43, 44, 44, 45, 49, 57, 97, 98, 125, 125, 149, 154, 156, 156, 159, 159, 199, 199, 205, 212], "q = (1/2, 0, 1/2)": [33, 38, 41, 50, 54, 60, 63, 64, 82, 84, 85, 87, 120, 121, 124, 125, 172, 175, 177, 180, 181, 183, 184, 190]}, "dispersion_cm-1": {"(ζ, 0, 0)": {"ζ = 0": [0, 0, 0, 17, 36, 45, 45, 56, 58, 65, 95, 98, 126, 128, 137, 155, 157, 159, 159, 161, 196, 203, 205, 210], "ζ = 1/4*": [-3, 5, 17, 19, 38, 45, 45, 53, 59, 62, 96, 99, 125, 128, 138, 155, 157, 159, 159, 161, 197, 202, 204, 212], "ζ = 1/2*": [9, 11, 16, 34, 41, 44, 45, 48, 56, 59, 96, 99, 124, 129, 136, 156, 156, 159, 159, 159, 198, 201, 202, 214], "ζ = 3/4*": [12, 14, 20, 30, 44, 45, 46, 50, 55, 58, 97, 98, 122, 129, 131, 156, 156, 156, 159, 160, 198, 200, 201, 215], "ζ = 1": [13, 13, 22, 26, 44, 45, 46, 55, 57, 57, 98, 98, 120, 129, 129, 154, 156, 156, 159, 160, 198, 200, 200, 216]}, "(ζ, ζ, 0)": {"ζ = 0": [0, 0, 0, 17, 36, 45, 45, 56, 58, 65, 95, 98, 126, 128, 137, 155, 157, 159, 159, 161, 196, 203, 205, 210], "ζ = 1/8*": [4, 9, 10, 17, 37, 45, 45, 55, 58, 64, 95, 98, 126, 127, 139, 155, 157, 159, 159, 160, 196, 203, 205, 211], "ζ = 1/4*": [8, 16, 17, 21, 39, 45, 45, 52, 57, 60, 96, 98, 126, 126, 143, 155, 156, 158, 159, 159, 197, 202, 205, 211], "ζ = 3/8*": [11, 15, 25, 31, 39, 45, 45, 48, 52, 58, 96, 98, 125, 125, 147, 156, 156, 156, 159, 159, 198, 201, 205, 212], "ζ = 1/2": [13, 14, 29, 35, 43, 44, 44, 45, 49, 57, 97, 98, 125, 125, 149, 154, 156, 156, 159, 159, 199, 199, 205, 212]}, "(0, 0, ζ)": {"ζ = 0": [0, 0, 0, 17, 36, 45, 45, 56, 58, 58, 95, 98, 126, 128, 137, 137, 157, 159, 159, 188, 196, 203, 205, 205], "ζ = 1/4*": [-10, 7, 7, 49, 56, 56, 56, 57, 75, 75, 90, 90, 123, 126, 129, 129, 168, 171, 171, 187, 188, 192, 192, 192], "ζ = 1/2*": [26, 42, 42, 50, 56, 60, 63, 63, 81, 81, 83, 84, 121, 123, 123, 124, 172, 177, 177, 178, 182, 184, 184, 189], "ζ = 3/4*": [-16, 31, 34, 34, 41, 53, 59, 59, 74, 77, 89, 89, 120, 125, 125, 134, 170, 172, 172, 174, 186, 190, 190, 200], "ζ = 1": [13, 13, 22, 26, 44, 45, 46, 55, 57, 57, 98, 98, 120, 129, 129, 154, 156, 156, 159, 160, 198, 200, 200, 216]}}, "density_of_states": {"bin_width_cm-1": 20, "percent_of_modes": [4, 10, 16, 7, 12, 2, 13, 4, 14, 15, 3], "percent_imaginary": 1.0}, "mean_frequency_cm-1": null, "zero_point_energy_meV_per_atom": null, "vibrational_entropy_J_per_K_mol_atoms": null, "isochoric_heat_capacity_J_per_K_mol_atoms": null}, "structure": {"cell": {"a": 11.562, "c": 3.891}, "sites": [["Sn", "8h", 0.1081, 0.2121, 0], ["Se", "8h", 0.134, 0.6586, 0]], "relaxed_in": "r²SCAN+rVV10", "starting_structure": "a calculated one from the Alexandria database"}, "ground_state": {"method": "r²SCAN+rVV10", "program": "our DFT code", "energy_above_hull_meV_per_atom": 121, "magnetic_order": "none"}, "notes_on_the_results": {"notes": ["It isn't settled whether any mode is imaginary. Although no mode is imaginary at the wavevectors that were calculated, the interpolation makes 1.0% of the modes between them imaginary, down to 16i cm⁻¹. Calculated directly at q = (3/4, 0, 1/4), where it gave 12i, the lowest mode is 24 cm⁻¹. At its other dips, calculated directly, the lowest mode is 26 cm⁻¹ at q = (0, 0, 1/3).", "The zone's boundary is listed only where a wave doubles the cell. The softest mode there has 62% of its kinetic energy on Sn and 38% on Se, and moves the atoms mostly along c.", "The sums over the modes don't count as values, since they need every mode to be real, which is in doubt. With every imaginary mode, which is 1.0% of all, taken as a real one of the same size, the sums over the zone give a mean frequency of 109 cm⁻¹, a zero-point energy of 20.2 meV per atom, and at 298 K an entropy of 47.1 and a heat capacity of 24.2 J/(K·mol of atoms). The lowest gap in the spectrum runs from 99 to 118 cm⁻¹.", "The remaining notes are on the crystal's structure and ground state.", "The crystal lies 121 meV per atom above another structure of this formula, one from the Materials Project in space group Pnma.", "At its size, the gap in r²SCAN+rVV10 is typically 20 to 40% too narrow, by our tests, and can be under half the real one."]}, "run_times": {"this_property": ["Our DFT code, r²SCAN+rVV10 single point, 11 runs (8 atoms): from 10 s to 24 s (both of those: 96 k-points) on 4 vCPUs (AMD EPYC), summing to 3.6 min.", "Our DFT code, r²SCAN+rVV10 single point, 39 runs: from 12 s (16 atoms, 48 k-points) to 98 s (32 atoms, 3×3×3 k-mesh) on 16 vCPUs, summing to 20 min.", "Our DFT code, r²SCAN DFPT permittivity and Born charges with their ground state (8 atoms, 81 k-points, further k-points of its own for the field's response): 29 s on 16 vCPUs (AMD EPYC).", "phonopy, phonon spectrum and thermal properties from given force constants (8 atoms): 2 s on 4 vCPUs (AMD EPYC).", "phonopy, phonon density of states from given force constants (8 atoms): 2 s on 4 vCPUs (AMD EPYC).", "phonopy, phonon dispersion from given force constants (8 atoms): 1 s on 4 vCPUs (AMD EPYC).", "Together these used 5.8 vCPU-hours."]}}